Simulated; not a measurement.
{"formula": "PtCrTiO6", "space_group": "P4_2nm", "property": "electric field gradients and quadrupole couplings", "method": {"name": "r²SCAN", "program": "dft", "known_error": "In our tests on 74 crystals, none a known magnet or with a U, 83 quadrupole couplings lay typically 10% from the measured ones, but small ones can be far off, and in four salts with nearly degenerate d orbitals Fe's Mössbauer splittings were mostly 1.6 to 3 times too large."}, "notes": ["The gradients are for atoms at rest. Vzz is the tensor's principal value of largest size. A coupling is the size of eQVzz/h, for the isotope's tabulated quadrupole moment Q (Stone, IAEA, INDC(NDS)-0833, 2021). A site's number counts its element's sites in the structure's order.", "Spin–orbit coupling is left out, which can move the gradients at and beside Pt. In our tests it moved some heavy elements' by next to nothing, and Bi's in Bi₂Se₃ by over half.", "The gradients are those of the magnetic state, whose order, uneven filling of the orbitals or slight distortion can give a site a gradient or an asymmetry that the structure's symmetry forbids. Where it makes a site's atoms differ, the largest is given. An NQR line leaves out the hyperfine field of that order, which would split it.", "The remaining notes are on the crystal's structure and ground state.", "Without a U, r²SCAN can turn an insulating oxide or halide with moments into a metal.", "r²SCAN can give a metal moments that are too large, or that the real one lacks, and can choose the wrong order."], "caution": "Some of these results are doubtful; see the notes after them.", "structure": {"cell": {"a": 4.529, "c": 8.999}, "sites": [["Pt", "2a", 0, 0, 0], ["Cr", "2a", 0, 0, 0.3352], ["Ti", "2a", 0, 0, 0.6659], ["O", "4c", 0.1938, 0.1938, 0.1733], ["O", "4c", 0.1913, 0.1913, 0.5008], ["O", "4c", 0.2032, 0.2032, 0.8295]], "relaxed_in": "r²SCAN", "starting_structure": "a calculated one from the Alexandria database"}, "values": {"sites": {"Pt": {"Vzz_1e21_V_per_m2": null}, "Cr": {"Vzz_1e21_V_per_m2": -6.79, "asymmetry": 0.41, "isotope": "53Cr", "quadrupole_coupling_size_MHz": 24.6, "highest_NQR_line_MHz": 12.6}, "Ti": {"Vzz_1e21_V_per_m2": 2.02, "asymmetry": 0.22, "Vzz_axis": "at right angles to c", "isotope": "49Ti", "quadrupole_coupling_size_MHz": 12.1, "highest_NQR_line_MHz": 2.58}, "O1": {"Vzz_1e21_V_per_m2": 9.52, "asymmetry": 0.75, "isotope": "17O", "quadrupole_coupling_size_MHz": 5.89, "highest_NQR_line_MHz": 1.62}, "O2": {"Vzz_1e21_V_per_m2": 10.2, "asymmetry": 0.47, "isotope": "17O", "quadrupole_coupling_size_MHz": 6.34, "highest_NQR_line_MHz": 1.83}, "O3": {"Vzz_1e21_V_per_m2": 9.93, "asymmetry": 0.41, "isotope": "17O", "quadrupole_coupling_size_MHz": 6.15, "highest_NQR_line_MHz": 1.79}}}, "ground_state": {"method": "r²SCAN", "program": "dft", "energy_above_hull_meV_per_atom": 25, "magnetic_order": "ferromagnetic"}, "notes_on_the_results": {"notes": ["In 10²¹ V/m², Vzz comes out as −2.07 (asymmetry 0.35) at Pt. That isn't given as a value, since it's what is left of large parts that cancel, on which our codes have disagreed.", "At Cr, O1, O2 and O3, a coarser mesh of k-points may change the gradient by up to a quarter, or by 0.04 × 10²¹ V/m² where it is small."]}, "run_times": {"this_property": ["r²SCAN single point with electric field gradients, 2 runs (18 atoms, spin-polarised): 37 s (486 k-points) and 54 s (980 k-points) on 16 vCPUs (AMD EPYC)."]}}